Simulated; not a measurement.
{"title": "Cl• breaking the Ge–Ge back bond of (*Ge)₂GeBr₂, on Ge(111), with one Br on each top Ge atom (after 1 Br₂)", "sort": "a radical's attack on a back bond", "process": "chemical etching, by neutral molecules or atoms in a vacuum, with no ions, light or solvent", "equation": "(*Ge)₂GeBr₂ + Cl(g) → (*Ge)GeBr₂Cl + *Ge•", "notation": "A star marks an atom that is bound to the rest of the solid, a dot a dangling bond, and (g) one molecule or atom in the gas.", "surface": "Ge(111), with one Br on each top Ge atom. It was made from the H-ended face, with Br in place of each H. The surface had already been through (*Ge)₃GeBr + Br₂(g) → (*Ge)₂GeBr₂ + *GeBr. Each earlier step gave the lowest such product that a search found, whatever its barrier. A freer search of one of those steps ended with another bond broken, and the search for this step didn't start from that form, whatever its energy. Br74 also leans on Ge37, at 2.7 Å, which the site's formula leaves out. Br74 also leans on Ge40, at 2.7 Å, which the site's formula leaves out.", "molecules": ["Cl, chlorine atom"], "series": [{"series": "A radical breaks one of a surface atom's bonds (the surface: Ge(111), with one Br on each top Ge atom; the site: 1; the bond: to *Ge (a back bond); the atom's end groups: Br₂; the atom's bonds to the solid: 2; the atom that the radical attacks: the reacting one; the earlier steps: 1 × Br₂)", "what_changes": "the etchant", "here": "Cl"}, {"series": "A radical breaks one of a surface atom's bonds (the etchant: Cl; the atom's end groups: Br₂; the atom's bonds to the solid: 2; the atom that the radical attacks: the reacting one; the earlier steps: 1 × Br₂; the kind of bond: one to the solid)", "what_changes": "the surface and its site", "here": "Ge(111), with one Br on each top Ge atom; site 1; (*Ge)₂GeBr₂; bond to *Ge (a back bond)"}, {"series": "A radical breaks one of a surface atom's bonds (the etchant: Cl; the surface: Ge(111), with one Br on each top Ge atom; the site: 1; the atom's end groups at first: Br; the atom that the radical attacks: the reacting one; the kind of bond: one to the solid; the earlier steps' gas: Br₂)", "what_changes": "the number of earlier steps on that atom", "here": "1, (*Ge)₂GeBr₂, bond to *Ge (a back bond)"}], "method": {"slab": "The slab was cut from the bulk crystal, with 3 bilayers and an H-capped back. The lowest bilayer and its H are held. For this record DFT relaxed all but the 27 held atoms of the slab's 74 (Ge₅₄H₉Br₁₁), in a periodic cell of 12.00 by 12.00 Å at 120° (1.25 nm²) that is 27.5 Å high.", "dft": "Plane-wave PAW DFT, with a cutoff of 510 eV (around which the plane waves fade out), a 2×2 mesh of k-points shifted from Γ by 0.5 and 0.5 of a step, Gaussian smearing of 0.01 eV and a dipole correction. Each gas is one molecule in a box, at the same cutoff. Structures were converged on r²SCAN+rVV10's own forces, to 0.03 eV/Å unless a doubt says otherwise, by our optimiser, in which a learned potential only chooses the next point. Each energy is then a single point with a search for lower electronic states, magnetic ones included. The values in HSE06-D3(BJ), rev-vdW-DF2 and RPBE are such single points on r²SCAN+rVV10's structures, and not those methods' own minima or saddles. RPBE has no dispersion term, so can put a state that dispersion binds, as it does a large adsorbed molecule, far too high.", "search": "Paths were searched with the potential PET-MAD (PET-MAD-S 1.6, learned from r²SCAN without spin), with D3(BJ) added. From 2 choices of reacting atoms it relaxed 80 poses with the bonds half made, tried to climb from 16 of them to saddles, and drove the bonds from 26 other starts, and found 0 paths. A path, or another reaction altogether, may exist. Beside those counts, a second search from 40 new starts, with another learned potential, offered DFT no further path. Paths that begin after some other reaction were refused. That was so for 6 of the first search's tries, so another reaction may come first. Products with no other broken bond were also sought from every side of the bond. A further try sought open lines along which to lead the etchant to the bond, but none looked promising in PET-MAD, so DFT followed none.", "zero_point_terms": "They are harmonic, from the vibrations of 11 atoms at and around the reacting bonds, with all the others held."}, "known_errors": ["For five abstractions of H from silanes and germane by H or Br atoms in the gas, whose measured activation energies are 0.03 to 0.22 eV, r²SCAN+rVV10 and HSE06-D3(BJ) gave no barrier, and CCSD(T) on r²SCAN+rVV10's paths was 67% too low, so all missed our mark. The highest step of one atom's removal didn't predict the measured activation energies of eight whole etches of Si and SiO₂, and missed our mark. Three of those, all by halogens or their atoms, had a stage for which no path to a stable product was found, and the other five were off by 0.8 eV on average (about 80%).", "In a random 44 steps with a whole barrier, a harder search from another seed moved that by a mean 0.04 eV (3%), and lowered no highest saddle by over 0.05 eV, but in two it found only a barrier 0.3 or 0.5 eV (5 or 48%) higher. Of eight with a partial or stray path, it lowered one by 1.05 eV (75% of those barriers' mean). Of 11 with no barrier, it gave a saddle in one. ", "Energies are electronic ones, extrapolated to no smearing, with no zero-point, thermal or entropy terms and no spin–orbit coupling. They hold for this slab and coverage, and the slab's size wasn't varied for this case.", "A surface that earlier steps prepared may not be in its lowest form. ", "So the lack of a path doesn't show that this step is hard."], "doubts": ["Semilocal DFT spreads an unpaired electron too widely, which usually lowers a radical's barriers, and can remove them.", "Spin–orbit coupling is left out. It lowers a free halogen atom more than a bound one, so energies from the gas are too low, slightly for Cl and most for I.", "Some of these results are doubtful; see the notes after them."], "reacting_bonds": {"mechanism_searched": "The radical binds to the reacting Ge atom, and the bond parts. An attack on the bond's other atom is another step.", "where_the_product's_search_began": "directly", "bonds_to_form": ["Ge46–Cl75"], "bonds_to_break": ["Ge46–Ge40"]}, "outcome": "No path for this step was found, so the barrier is unknown. The search ended thus: “The search with the potential found no path.” The product is the lowest that a separate search with the potential found, relaxed by DFT.", "values": [{"quantity": "barrier", "definition": "No path was found.", "eV": null}, {"quantity": "reaction energy, with further reactions", "definition": "The energy of the surface after the step less that of the reactants apart. It's negative where the step releases energy. It isn't that of the equation as written, since other bonds have changed too (in the surface after the step, Ge37–Ge46 and Ge39–Br74 parted).", "eV": {"r²SCAN+rVV10": -4.76, "HSE06-D3(BJ)": -4.45, "rev-vdW-DF2": -4.81, "RPBE": -5.61}, "agreement": "The slab's 3 methods with dispersion agree on the sign, and span 0.36 eV, or 8% of r²SCAN+rVV10's value. RPBE, without dispersion, has the same sign as r²SCAN+rVV10.", "zero_point_term_to_add_eV": {"r²SCAN+rVV10": 0.02}}], "notes": ["HSE06-D3(BJ)'s values are less sure, since the program warned of the surface before the step (dispersion reference change)."], "states": {"about": "All of these are r²SCAN+rVV10's, unless a key names another method. An atom's number is its place in the cell, and a bonded neighbour is any atom within about 1.3 times the sum of the covalent radii, which at a saddle can be a mere contact. Energies count from the surface before the step, with any arriving gas far away. Bader's charges are left out where their basins were doubtful, and on a slab with covalent bonds between like atoms, where their signs can mislead. Löwdin's are on another scale, and are too positive by the electrons that their orbitals miss, as their mean shows. Atoms' moments are Hirshfeld's. A slab's gap and edges are those of the whole thin slab at its k-points, surface states and underside included, so they aren't the material's own. Those points omit Γ, so they can overstate even the slab's gap, and serve only to compare states. The dipole is the whole cell's, and is positive where its positive end is on top.", "in_order": [{"state": "the surface before the step", "is": "a minimum", "lengths_Å": {"Ge46–Ge40": 2.89}, "bonded_neighbours_Å": {"Ge40": "Ge50 2.40, Ge49 2.44, Ge31 2.59, Ge46 2.89, Br74 2.73", "Ge46": "Br73 2.35, Br64 2.39, Ge37 2.89, Ge40 2.89"}, "loewdin_charges_e": {"Ge40": 0.03, "Ge46": 0.34, "mean of all atoms": 0.03}, "gap_eV": {"r²SCAN+rVV10": 0.82, "HSE06-D3(BJ)": 1.06}, "band_edges_from_the_vacuum_eV": {"r²SCAN+rVV10": {"highest_filled": -5.96, "lowest_empty": -5.15}, "HSE06-D3(BJ)": {"highest_filled": -6.11, "lowest_empty": -5.04}}, "dipole_e_Å": -0.96}, {"state": "the arriving gas", "is": "an atom of Cl", "bonded_neighbours_Å": {"Cl75": "none"}, "loewdin_charges_e": {"Cl75": 0.01, "mean of all atoms": 0.01}, "moments_muB": {"molecule": 1.0, "Cl75": 1.0}}, {"state": "the surface after the step", "is": "a minimum", "energy_eV": -4.76, "lengths_Å": {"Ge46–Cl75": 2.13, "Ge46–Ge40": 5.63}, "bonded_neighbours_Å": {"Ge40": "Ge31 2.46, Ge49 2.49, Ge50 2.49", "Ge46": "Cl75 2.13, Br73 2.28, Br64 2.28, Br74 2.30", "Cl75": "Ge46 2.13"}, "loewdin_charges_e": {"Ge40": -0.05, "Ge46": 0.84, "Cl75": -0.19, "mean of all atoms": 0.03}, "gap_eV": {"r²SCAN+rVV10": 0.0, "HSE06-D3(BJ)": 0.0}, "dipole_e_Å": -0.77, "other_bonds_since_the_reactants": "Ge46–Br74 formed, and Ge37–Ge46, Ge37–Br74, Ge39–Br74 and Ge40–Br74 parted"}]}, "structures": {"about": "Positions in Å of the reacting groups and the atoms that hold them, with the vacuum along +z. The minima and saddles are r²SCAN+rVV10's. The slab is periodic in its plane, so two bonded atoms may be printed a cell apart.", "the surface before the step": "Ge31 6.00 8.11 11.78; Ge37 2.05 8.29 14.37; Ge40 5.96 8.29 14.37; Ge46 4.00 8.05 16.49; Ge49 7.98 7.05 14.95; Ge50 6.02 10.64 14.80; Br64 4.00 8.43 18.84; Br73 4.02 5.74 16.86; Br74 4.01 6.53 13.64", "the surface after the step": "Ge31 6.00 8.07 11.68; Ge37 2.04 8.06 14.05; Ge40 5.72 7.91 14.12; Ge46 3.95 6.95 19.38; Ge49 7.90 6.94 14.82; Ge50 6.00 10.29 14.83; Br64 3.98 9.08 20.18; Br73 2.13 5.86 20.18; Br74 3.94 6.96 17.08; Cl75 5.70 5.94 20.04"}, "notes_on_the_results": {"doubts": ["The layer is crowded, with a Br of the reacting atom 3.31 Å from another atom's, and the energies include that strain or its relief.", "By the surface after the step, Ge37–Ge46, Ge37–Br74, Ge39–Br74 and Ge40–Br74 parted too. The equation doesn't show that, and the energies include it.", "In the surface after the step the total moment doesn't fit the number of electrons, since levels are partly filled over the k-points. That is no true spin state of one reacting site.", "In the surface before the step Br74 lies 2.8 Å under Ge46, where it may not get directly from the gas."]}, "run_times": ["r²SCAN+rVV10 relaxation, with the learned potential PET-MAD choosing the steps, 11 runs (72 to 75 atoms): 64 to 1,122 s each on 16 vCPUs (AMD EPYC, Intel Xeon).", "r²SCAN+rVV10 single point, with a search for lower electronic states, 11 runs (72 to 75 atoms): 94 to 583 s each on 16 vCPUs (AMD EPYC, AMD EPYC 9755, Intel Xeon, Intel Xeon 6975P-C).", "search for the lowest product with the learned potential PET-MAD and D3(BJ), 4 runs (74 to 75 atoms): 263 to 372 s each on 16 vCPUs (AMD EPYC, Intel Xeon).", "r²SCAN+rVV10 relaxation of a molecule in the DFT code, with the learned potential PET-MAD choosing the steps, 2 runs (1 to 2 atoms): 9 to 75 s each on 8 vCPUs (AMD EPYC).", "r²SCAN+rVV10 single point of a molecule in the DFT code, with a search for lower electronic states, 2 runs (1 to 2 atoms): 12 to 127 s each on 8 vCPUs (AMD EPYC).", "relaxations with the learned potential PET-MAD and D3(BJ) (74 atoms): 257 s on 8 vCPUs (AMD EPYC).", "search for the step's paths with the learned potential PET-MAD and D3(BJ), 2 runs (75 atoms): 2,830 to 5,031 s each on 16 vCPUs (AMD EPYC).", "starts for a second search with the learned potential PET-MAD and D3(BJ), 2 runs (75 atoms): 161 to 176 s each on 8 vCPUs (Intel Xeon).", "searches for saddles and their ends with a learned potential, and not DFT, 2 runs (75 atoms): 24 to 40 s each on one shared H100.", "rev-vdW-DF2 single point of a molecule in the DFT code, with a search for lower electronic states (1 atoms): 102 s on 8 vCPUs (AMD EPYC).", "RPBE single point of a molecule in the DFT code, with a search for lower electronic states (1 atoms): 35 s on 8 vCPUs (AMD EPYC).", "HSE06-D3(BJ) single point of a molecule in the DFT code, with a search for lower electronic states (1 atoms): 33 s on 8 vCPUs (AMD EPYC).", "rev-vdW-DF2 single point, with a search for lower electronic states, 4 runs (74 to 75 atoms): 116 to 175 s each on 16 vCPUs (AMD EPYC, Intel Xeon).", "RPBE single point, with a search for lower electronic states, 4 runs (74 to 75 atoms): 89 to 221 s each on 16 vCPUs (AMD EPYC, Intel Xeon).", "HSE06-D3(BJ) single point, with a search for lower electronic states, 3 runs (74 to 75 atoms): 22 to 27 s each on one H100.", "r²SCAN+rVV10 force constants by finite differences in the DFT code, 4 runs (74 to 75 atoms): 992 to 3,520 s each on 16 vCPUs (AMD EPYC 9755).", "r²SCAN+rVV10 force constants by finite differences in the DFT code (1 atoms): 80 s on 8 vCPUs (AMD EPYC).", "HSE06-D3(BJ) single point, with a search for lower electronic states (74 atoms): 1,025 s on 16 vCPUs (Intel Xeon).", "search for open lines to the bond with the learned potential PET-MAD and D3(BJ) (75 atoms): 434 s on 16 vCPUs (AMD EPYC).", "search for an intact product with the learned potential PET-MAD and D3(BJ) (75 atoms): 327 s on 16 vCPUs (AMD EPYC)."]}